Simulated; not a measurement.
{"formula": "C4H10ClF2N", "space_group": "P2_1/c", "property": "effective masses", "method": {"name": "r²SCAN+rVV10 without spin–orbit coupling or phonons, as the bare bands' conductivity masses, averaged over each edge's carriers at 300 K", "program": "The DFT code and BoltzTraP2 26.3.1"}, "notes": ["A carrier's mass is the harmonic mean over directions.", "The distance to the next band is the least at one k-point, among the states within 0.1 eV of the edge.", "Coordinates of k are in the reciprocal axes of the conventional cell.", "The remaining notes are on the crystal's structure and ground state.", "In a crystal of molecules, the gap in r²SCAN+rVV10 was typically 35 to 45% narrower than by G₀W₀ in our tests."], "caution": "Some of these results are doubtful; see the notes after them.", "structure": {"cell": {"a": 7.153, "b": 6.75, "c": 14.283, "beta": 115.79}, "sites": [["C", "4e", 0.0172, 0.2493, 0.4575], ["C", "4e", 0.2189, 0.1953, 0.4557], ["C", "4e", 0.4107, 0.2414, 0.2465], ["C", "4e", 0.4183, 0.1996, 0.3513], ["H", "4e", 0.0292, 0.2422, 0.5361], ["H", "4e", 0.0368, 0.6047, 0.5761], ["H", "4e", 0.0934, 0.1799, 0.2927], ["H", "4e", 0.1939, 0.0999, 0.8436], ["H", "4e", 0.2482, 0.0367, 0.4682], ["H", "4e", 0.3461, 0.2218, 0.0156], ["H", "4e", 0.3296, 0.1203, 0.7137], ["H", "4e", 0.4523, 0.0437, 0.3714], ["H", "4e", 0.4339, 0.7565, 0.7496], ["H", "4e", 0.4629, 0.709, 0.5894], ["N", "4e", 0.2173, 0.2539, 0.854], ["Cl", "4e", 0.2052, 0.7003, 0.3558], ["F", "4e", 0.1364, 0.612, 0.1032], ["F", "4e", 0.3001, 0.0884, 0.1772]], "relaxed_in": "r²SCAN+rVV10", "starting_structure": "a measured one from the Crystallography Open Database"}, "values": {"electron_mass_mₑ": 1.1, "electron_masses_by_direction_mₑ": {"at 11° from c": 0.91, "along b": 1.0, "at 11° from the normal to the bc plane": 1.3}, "electron_density_of_states_mass_mₑ": 1.0, "effective_density_of_conduction_states_at_300_K_per_cm3": 2.6e+19, "conduction_bottom_at": "Γ", "distance_to_the_next_conduction_band_eV": 0.27, "hole_mass_mₑ": 19, "hole_masses_by_direction_mₑ": {"at 8° from [10−1]": 9.8, "along b": 28, "at 29° from the normal to the bc plane": 42}, "hole_density_of_states_mass_mₑ": 21, "effective_density_of_valence_states_at_300_K_per_cm3": 2.5e+21, "valence_top_at": "near k = (0.5, 0.25, 0)", "distance_to_the_next_valence_band_eV": 0.0}, "ground_state": {"method": "r²SCAN+rVV10", "program": "dft", "energy_above_hull_meV_per_atom": 156, "magnetic_order": "none"}, "notes_on_the_results": {"notes": ["The remaining notes are on the crystal's structure and ground state.", "Its volume ends 7% smaller than in the measured structure from which it began. The calculation leaves out thermal and zero-point expansion."], "on_the_method": {"known_error": "We have no test on crystals of molecules or on bands as narrow as its holes', whose masses depend strongly on the functional, and whose real carriers often hop as small polarons."}}, "run_times": {"this_property": ["r²SCAN+rVV10 single point with band energies, 7 runs (72 atoms, 18 k-points): from 11 s (bands at 1 k-point) to 88 s (bands at 188 k-points) on 16 vCPUs, summing to 4.4 min.", "BoltzTraP2, band interpolation and Boltzmann transport (72 atoms, 14 bands, 473 irreducible k-points): 20 s on 4 vCPUs (AMD EPYC).", "Together these used 71 vCPU-minutes."]}}